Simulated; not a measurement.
{"formula": "ScTaO4", "space_group": "Pnc2", "property": "point defect", "of": {"defect": "W on Ta's site"}, "method": {"name": "DD-RSH-CAM supercell at one k-point, with the atoms held where r²SCAN left them after a search in PBEsol, and corrected for its size", "program": "VASP 6.6.1, with our DFT code for the band gap and the permittivities, and pydefect 0.10.1 for the correction", "known_error": "Seventeen donors' levels were 0.19 eV from measured ones on average, but the six deeper than 0.1 eV were 0.4 off and the worst 1.7."}, "notes": ["Charges from +1 to −3 were calculated, in a supercell of 96 atoms whose images lie 11.1 Å apart. There, at one mean-value k-point, away from Γ, VASP relaxed 21 defect structures with PBEsol, and then, with r²SCAN, the best at each charge that the defect held. A relaxation stops, often at its first step in the second functional, once it is predicted to gain under 4 meV more in the first or 8 meV in the second, and that gain is counted. One that runs out of steps may have up to 50 meV left. The size correction (after Kumagai and Oba) uses a static permittivity of 21 to 27 by axis.", "VASP then ran DD-RSH-CAM on six of the defect's structures and on the perfect cell, with the atoms held. Those are the states that were stable in r²SCAN or might become so, with any other spin that lay lowest in PBEsol but that neither of the two could hold, and the hybrid hasn't tested any other charge. The valence-band top is the perfect cell's highest level, moved by r²SCAN's step from its k-point to the true top, and the gap of 6.4 eV is DD-RSH-CAM's by our DFT code. These values leave out spin–orbit coupling, which narrows the ground state's gap by 0.02 eV. DD-RSH-CAM's share of exact exchange falls from 100% at short range to 21% at long range, which is the inverse of the crystal's electronic permittivity, and is half way between at 0.3 Å. Where a band edge is made of d levels whose shell isn't full, DD-RSH-CAM's gap can be far too wide: by 1 to 3 eV in the monoxides from MnO to NiO (Liu et al., 2020, J. Phys.: Condens. Matter 32, 015502). In our tests it is 0.7 eV too wide in TiO₂, whose shell is empty, and in LiCoO₂, whose cobalt has no moment, it is 6.5 eV where HSE06 gives 4.2.", "Each charge's spin was chosen at a k-point that splits degenerate levels, and in PBEsol unless another came close there, so a higher one may be the true one. Only the nearest neighbours are listed, so longer bonds may be left out.", "Spin–orbit coupling is left out, though it is strong in the 5d shell of W, so any level or spin that involves that shell is less sure.", "The remaining notes are on the crystal's structure and ground state.", "In a wide-gap oxide of Ti, V, Nb, Ta, Mo or W, the gap in r²SCAN is typically 0 to 15% below the measured edge of absorption, by our tests."], "caution": "Some of these results are doubtful; see the notes after them.", "values": {"host_band_gap_eV": 6.36, "stable_charges": [1, 0, -1, -2], "further_charges_may_be_stable": true, "transition_levels": [{"charges": "+1/0", "above_valence_band_eV": 4.0, "below_conduction_band_eV": 2.35}, {"charges": "0/-1", "above_valence_band_eV": 4.85, "below_conduction_band_eV": 1.51}, {"charges": "-1/-2", "above_valence_band_eV": 5.44, "below_conduction_band_eV": 0.91}]}, "structure": {"cell": {"a": 5.141, "b": 4.781, "c": 5.686}, "sites": [["Sc", "2a", 0, 0, 0], ["Ta", "2b", 0.5, 0, 0.354], ["O", "4c", 0.1862, 0.212, 0.2857], ["O", "4c", 0.342, 0.738, 0.5638]], "relaxed_in": "r²SCAN", "starting_structure": "a calculated one from the Alexandria database"}, "ground_state": {"method": "r²SCAN", "program": "our DFT code", "energy_above_hull_meV_per_atom": 17, "magnetic_order": "none"}, "notes_on_the_results": {"notes": ["As the Fermi level rises through the gap, the defect's charge goes from +1 to 0, then −1, then −2. (+1/0) lies 4.00 eV above the valence-band top and 2.35 eV below the conduction-band bottom. (0/−1) lies 4.85 eV above the valence-band top and 1.51 eV below the conduction-band bottom. (−1/−2) lies 5.44 eV above the valence-band top and 0.91 eV below the conduction-band bottom.", "Counting from the valence-band top, the study from r²SCAN's energies, in HSE06's gap of 5.2 eV, has (+1/0) at 3.72 eV; (0/−1) at 4.42 eV; (−1/−2) at 4.77 eV. That puts (+1/0) 1.52 eV, (0/−1) 0.82 eV and (−1/−2) 0.47 eV below HSE06's conduction-band bottom.", "At a charge of +1, it has 6 O at 1.83 to 2.12 Å, where Ta had 6 O at 1.91 to 2.16 Å. At a charge of 0, with one unpaired electron and 83% of the atoms' spin on one W, it has 6 O at 1.88 to 2.12 Å, where Ta had 6 O at 1.91 to 2.16 Å. At a charge of −1, with two unpaired electrons and 89% of the atoms' spin on one W, it has 6 O at 1.97 to 2.12 Å, where Ta had 6 O at 1.91 to 2.16 Å. At a charge of −2, with three unpaired electrons and 85% of the atoms' spin on one W, it has 6 O at 2.05 to 2.09 Å, where Ta had 6 O at 1.91 to 2.16 Å.", "At a charge of −2, DD-RSH-CAM leaves a force of 1.4 eV/Å, net of any in the perfect cell, on an atom, so that state might gain up to some tenths of an eV by relaxing.", "Where W has a partly filled d or f shell, its levels are less sure, since its structures and spins come from semilocal functionals, and a hybrid too can misplace such a shell. At a charge of −3 a state with two unpaired electrons lay lowest in PBEsol, but had some of its charge in a band. So the one that was kept, with no unpaired electrons, may be an excited state, and that charge more stable than it seems.", "These further numbers aren't settled. Another state at a charge of −3 isn't counted, since a carrier is held only weakly or loosely, and a distortion that wasn't calculated might trap it. If it is counted, then by DD-RSH-CAM's own states, at +1, 0, −1, −2 and −3, (−2/−3) lies 0.14 eV below the conduction-band bottom. The energy of so spread an electron depends on the cell. At its one k-point, the perfect crystal's lowest empty level lies 0.03 eV above the conduction-band bottom, and the electron gains up to 0.36 eV by exchange with itself.", "The remaining notes are on the crystal's structure and ground state.", "The crystal lies 17 meV per atom above another structure of this formula, one from the Materials Project in space group P2/c."]}, "run_times": {"this_property": ["Our DFT code, r²SCAN DFPT permittivity and Born charges with their ground state (12 atoms, 72 k-points, further k-points of its own for the field's response): 8 s on 16 vCPUs (AMD EPYC).", "Our DFT code, RPA@r²SCAN dielectric matrix at one q-point with its ground state (12 atoms, 4 k-points, 1,254 empty bands, 150 eV screening cutoff): 62 s on 16 vCPUs (Intel Xeon).", "Our DFT code, DD-RSH-CAM single point (12 atoms, 36 k-points): 36 s on 16 vCPUs (Intel Xeon).", "Our DFT code, DD-RSH-CAM's screened stand-in single point with band energies (12 atoms, 36 k-points, bands at 1 k-point): 32 s on 16 vCPUs (Intel Xeon).", "Our DFT code, r²SCAN single point (12 atoms, 72 k-points): 10 s on 4 vCPUs (AMD EPYC).", "Our DFT code, HSE06 single point with band energies (12 atoms, 36 k-points, bands at 1 k-point): 24 s on 16 vCPUs (AMD EPYC).", "Our DFT code, r²SCAN single point with band energies (12 atoms, 128 k-points, bands at 4 k-points): 13 s on 4 vCPUs (AMD EPYC).", "Our DFT code, r²SCAN DFPT Γ-point phonons, permittivity and Born charges with their ground state (12 atoms, 72 k-points, further k-points of its own for the field's response): 25 s on 16 vCPUs (AMD EPYC).", "pydefect, finite-size charge corrections, 29 runs: 2 to 4 s each on 4 vCPUs, summing to 80 s.", "Its runs, timed or not, include those on the perfect crystal, and the semilocal search for the defect's structures."]}}